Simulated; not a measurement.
{"formula": "Sc2AsSe", "space_group": "P6_3/mmc", "property": "barrier to an atom's migration", "of": {"atom": "Se", "mechanism": "interstitial", "path": "the easiest that leads in all three directions"}, "method": {"name": "r²SCAN in a supercell, on paths from nudged elastic bands in the learned potential PET-MAD", "program": "The DFT code, with UPET 0.3.1 and ASE 3.30 for the paths", "known_error": ""}, "notes": ["The barrier is the least energy, above the lowest form of one isolated interstitial, at which the hops that were found join into one network in three directions. The energy to make the interstitial, its binding to other defects, and zero-point motion are left out.", "The supercell has 72 atoms and repeats every 11.5 Å, with the crystal's lattice held. The interstitial is neutral, since the crystal is a metal.", "The potential's own figures and the hops' lengths come from structures that the learned potential PET-MAD relaxed and DFT didn't. The potential was trained on r²SCAN.", "Within one search, any second potential only recalculates the energies, with no atom moved, and its figures aren't given here.", "The search follows a limited number of forms and hops, and can miss a lower path.", "Fixed settings of the search for hops, unless a run says otherwise: BFGS relaxes the defect's forms to 0.015 eV/Å or for 150 steps, whichever comes first. Each hop is first relaxed halfway along, in up to 5 of the roomiest ways past the atoms in between. Only hops that may bear on a barrier, and a few more, get a band, by one of those ways. Another way gets one only if its middle lies below that band's top, so a lower way can be missed. A band starts with 5 to 9 images between its ends, and has springs of 1 eV/Å² and the improved tangent. FIRE moves it to 0.3 eV/Å or for 25 steps, and then, with its top image climbing and looser limits for the others, to 0.04 eV/Å or for 80 steps. A band that passes a resting place is split there. A top image that hasn't settled is then moved on its own, by BFGS. A hop is given up if its ends relax to other places, if over 0.12 eV/Å is left on its top image, or if an atom jumps over 2.2 Å between images. In a larger cell BFGS relaxes each form and saddle to 0.01 eV/Å or for 110 steps, with a saddle kept from moving along its unstable mode, or along its band if none is found. It counts as lost there if its fastest atom's distance to one of its 4 nearest neighbours changes by over 0.3 Å. Any band still running 120 minutes into the search is stopped, and so is any relaxation at 180 minutes.", "Fixed settings of the denser bands in PET-MAD: up to 12 hops that still have no saddle, and may decide the easiest path or the barrier that was asked for, get such bands from two starts, and keep the lower. Those have 7 to 35 images between their ends, whatever number the run has set, and springs of 5 eV/Å². FIRE moves them whole for up to 250 steps, and only then do their top images climb, by BFGS. They are given up 220 minutes into the search, and in this potential the search's other two limits on time are 180 minutes longer than usual.", "Fixed settings of DFT's correction of a hop: it takes up to 10 quasi-Newton steps, which start from the potential's force constants and move no atom over 0.2 Å. They end once the next is predicted to change the energy by under 0.02 eV, or 0.06 after the last that is allowed, and that change is added. A saddle whose first forces reach 0.15 eV/Å (rms) is also tested by a step off it, if any step is left."], "caution": "Some of these results are doubtful; see the notes after them.", "values": {"barrier_in_all_three_directions_eV": 1.38, "hops_calculated_in_DFT": [{"between": "form B and form B", "length_Å": 2.27, "saddle_above_the_lowest_form_eV": 1.38}], "neighbours_of_the_moving_atom": {"at_the_limiting_saddle": "1 As at 2.32 Å and 3 Sc at 2.49 to 2.58 Å", "nearest_other_atom_there": "As at 3.05 Å"}, "by_the_learned_potential_alone": {"barrier_in_all_three_directions_without_size_correction_eV": null, "energies_along_the_limiting_hop_without_size_correction_eV": [0.45, 0.56, 0.88, 1.21, 1.22, 1.06, 0.92, 0.92, 1.06, 1.21, 1.14, 0.74, 0.47, 0.62, 1.24, 1.56, 1.42, 1.25, 1.46, 1.56, 1.2, 0.59, 0.53, 0.92, 1.23, 1.16, 1.0, 0.88, 0.96, 1.12, 1.24, 1.0, 0.58, 0.46, 0.5, 0.5, 0.45], "limiting_hop_bows_by_Å": 3.6}}, "structure": {"cell": {"a": 3.843, "c": 12.899}, "sites": [["Sc", "4f", "1/3", "2/3", 0.6156], ["As", "2a", 0, 0, 0], ["Se", "2c", "1/3", "2/3", 0.25]], "relaxed_in": "r²SCAN", "starting_structure": "a calculated one from the Alexandria database"}, "ground_state": {"method": "r²SCAN", "program": "dft", "energy_above_hull_meV_per_atom": 0, "magnetic_order": "none"}, "notes_on_the_results": {"notes": ["As the potential relaxes it in this supercell, without DFT, the interstitial can rest in several forms. Form A is at (0.00, 0.00, 0.25), with 6 Sc at 2.73 Å, 2 As at 3.30 Å and 3 Se at 2.73 Å. Form B, which is 0.45 eV higher, is at (0.06, 0.13, 0.08), with 1 As at 2.32 Å and 3 Sc at 2.51 to 2.66 Å (1 atom of As has moved 1.2 Å). Form C, which is 0.66 eV higher, is a pair of Se atoms 2.37 Å apart, in place of one on a site of Se.", "For the interstitial, DFT's energy is that of a structure which the potential relaxed and DFT didn't, since DFT's forces on it were already small. The path also needs 2 other kinds of hop, with lower saddles, which this calculation left to the potential. As the potential relaxes it, the path of the 1.38 eV hop bows 3.6 Å, so there may be other ways between its ends, which weren't followed. As the potential relaxes it, form B has equivalent places 0.7 Å apart, which the search counts as one. No saddle was sought for the step between them, so if the path needs that step, the barrier may be higher.", "The barrier isn't corrected for the strain between the defect and its periodic copies, which is often worth 0.1 eV. The potential's correction, from a cell of 216 atoms (17.3 Å), wasn't applied, since its energies shift there against each other by up to 0.23 eV, which is more than strain would explain, so the cell's size may matter more than usual. With the larger cell's energies, the potential's own barrier would go from 1.56 to 1.69 eV. No elastic band was run there, and its forms and saddles were only relaxed again, so one of them may have turned into another.", "In the potential, and before any correction for the cell's size, the limiting hop has a resting place on the way, 1.10 eV below the saddle.", "On the potential's interstitial and saddle, r²SCAN found forces of 0.08 eV/Å (rms). Relaxing the saddle in r²SCAN moved atoms by up to 0.10 Å. That took 1 step for the saddle.", "Of 9 candidate hops, the potential has a finished band for 4. The search dropped 5 of the 9 beforehand, for lying over about 5 eV halfway or for sliding to another resting place. With no correction for the cell's size, it has the limiting hop's top at 1.56 eV. The lowest hops that this calculation left to the potential are one from form A to form C, in which 2 atoms move together, by 1.22 and 1.07 Å, with its top at 0.70 eV; one from form A to form B, of 2.21 Å, at 0.77 eV; one from form B to form C, in which 2 atoms move together, by 2.27 and 1.22 Å, at 0.77 eV.", "The easiest path, which crosses the crystal in the ab plane, takes 0.56 eV, by a calculation that rests partly on structures which only the potential relaxed.", "The potential's own barrier has no value, since the interstitial's forms shift against each other by 0.18 eV between supercells of 72 and 216 atoms. Taken as they stand, its energies give 1.56 eV in this supercell."]}, "run_times": {"this_property": ["The learned potential PET-MAD, relaxations and nudged elastic bands for an interstitial's hops, then single points of the smaller cell in PET-OMat (73 atoms, at least 4 paths, minima and saddles relaxed again with 217 atoms): 81 min on 16 vCPUs (AMD EPYC).", "The learned potential PET-MAD, finite-difference Hessian to precondition DFT's steps, 2 runs (73 atoms): 63 to 88 s each on 4 vCPUs (AMD EPYC).", "r²SCAN single point, 3 runs (73 atoms, 4×4×4 k-mesh): 85 s to 4.1 min each on 16 vCPUs (AMD EPYC), summing to 9.1 min.", "Together these used 24 vCPU-hours."]}}